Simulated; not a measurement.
{"formula": "Cu3ZrSe4", "space_group": "P-43m", "property": "orbital make-up of the electronic states", "method": {"name": "r²SCAN, with Löwdin's projections of the states", "program": "our DFT code", "known_error": "In our tests on 61 crystals, our DFT code and VASP agreed within 0.05 eV on a centre and 1 point on a share nine times in ten, but another choice of orbitals often changes a share by 10 to 60% of itself, and typically moves a centre by 0.1 eV, or by 0.3 for an early metal's d and 0.7 for a metal's p."}, "notes": ["Our DFT code projects the states on free atoms' orbitals, made orthogonal by Löwdin's method, and our own script averages over energy, so counts and shares are approximate.", "A shell's centre is the mean energy of the middle 80% of its filled states, over all its element's atoms, and its marks are the means around their 10% and 90% points. Its count includes its share of the bonds, so a formally empty shell has one too.", "Energies are from the Fermi level, and states are counted down to −12 eV, or −17 for Zr 4d and Se 4p. A shell may have gaps between its marks, so its centre is a mean and needn't be a level. Weight in a distant band can pull a mark far out, and the centre too.", "Densities of states are of both spins, and are converged to about 5%, except beside narrow peaks and in dips. Those at the Fermi level are averaged over about 0.1 eV, so beside a steep edge they take in its tail.", "The rest of the states lies in shells that aren't named, such as most elements' outer s, or in no orbital, as between the atoms. Most metals' empty p shells aren't projected on, so their neighbours' counts and shares take in part of that weight.", "These states are calculated without spin–orbit coupling, which would split Se 4p."], "structure": {"cell": {"a": 5.705}, "sites": [["Cu", "3c", 0, 0.5, 0.5], ["Zr", "1b", 0.5, 0.5, 0.5], ["Se", "4e", 0.2434, 0.2434, 0.2434]], "relaxed_in": "r²SCAN", "starting_structure": "a calculated one from the Alexandria database"}, "values": {"filled_shells": {"Cu 3d": {"electrons_per_atom": 9.7, "centre_eV": -2.01, "lower_mark_eV": -3.3, "upper_mark_eV": -0.8}, "Zr 4d": {"electrons_per_atom": 3.1, "centre_eV": null, "lower_mark_eV": null, "upper_mark_eV": -0.7}, "Se 4p": {"electrons_per_atom": 4.6, "centre_eV": -2.57, "lower_mark_eV": -4.4, "upper_mark_eV": -0.5}}, "states_at_the_fermi_level_per_eV_per_atom": 1.0, "mean_states_per_eV_per_atom_in_ranges_from_the_fermi_level": {"−1.5 to 0 eV": 1.35, "−0.3 to 0 eV": 1.26, "0 to 0.3 eV": 0.42, "0 to 1.5 eV": 0.085}, "shares_at_the_fermi_level_percent": {"Se 4p": 52, "Cu 3d": 38, "Zr 4d": 7, "the rest": 3}, "states_at_the_fermi_level_per_eV_per_atom_of_its_element": {"Cu 3d": 1.01, "Zr 4d": 0.53, "Se 4p": 1.05}}, "ground_state": {"method": "r²SCAN", "program": "our DFT code", "energy_above_hull_meV_per_atom": 88, "magnetic_order": "none"}, "notes_on_the_results": {"notes": ["Part of Zr 4d lies far down, among the s bands, which pull its lower mark down to −7.9 eV, and can pull its centre too, which comes out at −2.53 eV, so neither is given as a value.", "Within 1.5 eV of the Fermi level the density of states, per eV and atom and averaged over about 0.1 eV, is highest (2.89) at −1.20 eV. It stays above half of that from −1.48 to −1.02 eV. Within 1.5 eV of the Fermi level it is lowest (0.000) at +1.35 eV."]}, "run_times": {"this_property": ["Our DFT code, r²SCAN single point with density of states (8 atoms, 6×6×6 k-mesh, 12×12×12 k-mesh for the density of states): 50 s on 4 vCPUs (AMD EPYC)."]}}